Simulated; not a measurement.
{"formula": "LiMgPO4", "space_group": "Pnma", "property": "the electronic and static permittivities, Born charges and optical vibrations at Γ", "method": {"name": "the dielectric response, starting from the crystal as relaxed in RPBE", "program": "our DFT code", "run_in": "RPBE", "as_run": ["Our DFT code calculated the response to a field and the vibrations at Γ by perturbation theory in RPBE, for the relaxed crystal."], "by_quantity": ["birefringence: RPBE, of the electrons alone, at long wavelengths; in size", "refractive index: RPBE, of the electrons alone, at long wavelengths"], "in_general": "Perturbation theory gives the electronic permittivity and, except in most magnets, the Born charges. Where it can't take the ground state's functional, another stands in. Harmonic vibrations give the ions' part. Against measurements, r²SCAN's electronic permittivity was typically 5% off (HSE06's 2%), at worst 31% high or 66% low, and the top frequency 3%. Across 120 crystals, r²SCAN's static permittivity was typically 4% off below 20, and 21% above. Our DFT code gives the electrons' response and force constants. A repeat uses VASP. Our own scripts take slopes where runs give only forces or Berry phases, impose symmetry and sum rules, find the modes, and apply Gonze and Lee's formulas."}, "notes": ["Our DFT code calculated the response to a field and the vibrations at Γ by perturbation theory in RPBE, for the relaxed crystal."], "values": {"electronic_permittivity": 2.65, "static_permittivity": 9.0, "refractive_index": 1.627, "birefringence": 0.019, "lowest_optical_vibration_at_Γ_in_cm⁻¹": 106, "highest_vibration_at_Γ_without_the_longitudinal_shift_in_cm⁻¹": 1086, "highest_vibration_at_Γ_with_the_longitudinal_shift_in_cm⁻¹": 1122}, "structure": {"cell": {"a": 10.391, "b": 6.055, "c": 4.795}, "sites": [["Li", "4a", 0, 0, 0], ["Mg", "4c", 0.2209, 0.25, 0.4824], ["P", "4c", 0.4044, 0.25, 0.916], ["O", "4c", 0.0452, 0.25, 0.6985], ["O", "4c", 0.3972, 0.25, 0.2379], ["O", "8d", 0.1659, 0.5456, 0.2795]], "relaxed_in": "RPBE", "starting_structure": "a measured one from the Crystallography Open Database"}, "notes_on_the_results": {"notes": ["Electronic permittivity ε∞, with the ions held: 2.62 along a, 2.63 along b and 2.69 along c, with a mean of 2.65. Well below the gap and above the vibrations, the mean gives a refractive index of 1.627, and the birefringence is 0.019.", "Born charges in e, as means over directions: Li +1.11 (principal values +0.78, +1.18 and +1.36), Mg +2.21 (principal values +2.04, +2.18 and +2.40), P +3.11, O1 −1.58 (principal values −2.20, −1.29 and −1.25), O2 −1.59 (principal values −2.39, −1.21 and −1.18), O3 −1.62 (principal values −2.25, −1.45 and −1.18).", "Static permittivity, with the ions free and the cell held: 8.62 along a, 9.43 along b and 8.85 along c, with a mean of 8.97. Of the 6.32 that the ions add to the mean, 0.89 comes from the vibration at 138 cm⁻¹ (kinetic energy 89% Li), 0.57 from that at 272 cm⁻¹ (66% Mg, 19% Li and 11% O) and 0.57 from that at 230 cm⁻¹ (58% Li and 29% O). The polar vibrations' mean frequency, weighted by what each adds and taken over inverse squares, is 230 cm⁻¹.", "Optical vibrations at Γ, without the longitudinal shift, run from 106 to 1086 cm⁻¹, and number 81. The lowest one's kinetic energy is 49% O, 27% P and 14% Li, and the highest one's 55% O and 43% P. With the field that a long polar wave brings, the highest frequency in any direction is 1122 cm⁻¹."]}, "run_times": {"this_calculation": ["Our DFT code, RPBE DFPT Γ-point phonons, permittivity and Born charges with their ground state (28 atoms, 36 k-points, further k-points of its own for the field's response): 53 s on 16 vCPUs (Intel Xeon)."]}}